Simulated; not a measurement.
{"formula": "Na2Zr(OH)6", "space_group": "P-3", "property": "one free layer's structure and bands, and the energy to peel it off the crystal", "method": {"name": "r²SCAN+rVV10, with HSE06 for the gap that is marked so", "program": "dft", "known_error": "In our tests its exfoliation energies lay within the wide scatter of measurements for three crystals and 35% under the one measurement for a fourth, the gaps of 11 monolayers were on average a fifth narrower than tunnelling spectra give on a substrate (which itself narrows them), and the ionisation energies of three dichalcogenides were within 0.15 eV of the usual values on a substrate, so that with the narrow gaps their affinities came out 0.4 to 0.6 eV too large, while wide-gap BN's ionisation energy was 1.5 eV too small. Those tests were all without HSE06."}, "notes": ["The layers touch through hydrogen atoms and may be held by hydrogen bonds, which hold none of the crystals in our tests.", "The layer's values leave out spin–orbit coupling.", "The shortest contact between the crystal's layers is H–H.", "The layer was relaxed with about 14 Å of vacuum between its images, keeping its symmetry, and wasn't tested for distortions or unstable vibrations. Its cell is converged to about 0.3% by its stress, with any steps made between relaxations in fixed cells.", "The space group and the ground state are the bulk crystal's, as are the sizes of the errors in the later notes, though their warnings about the method hold for the layer too.", "The remaining notes are on the crystal's structure and ground state.", "The gap in r²SCAN+rVV10 is typically 20 to 30% too narrow, by our tests."], "caution": "Some of these results are doubtful; see the notes after them.", "values": {"exfoliation_energy_meV_per_Å2": 37.0, "exfoliation_energy_meV_per_atom": 74, "layer_band_gap_eV": 5.03, "layer_gap_is_direct": true, "layer_valence_top_at": "Γ", "layer_conduction_bottom_at": "Γ", "layer_band_gap_hse06_eV": 5.82, "layer_ionisation_energy_eV": 5.97, "layer_electron_affinity_eV": 0.95, "layer_magnetic_order": "none", "layer_thickness_between_outermost_nuclei_Å": 3.83, "layer_strain_when_freed_percent": 0.0, "layer_spacing_in_the_crystal_Å": 4.68, "shortest_contact_between_layers_Å": 1.98}, "structure": {"free_layer": {"layer_group_in_its_standard_setting": "p-3", "cell": {"a": 5.896, "b": 5.896, "gamma": 120.0}, "columns": ["element", "x", "y", "height_Å"], "atoms": [["Na", 0.3333, 0.6667, -0.388], ["Na", 0.6667, 0.3333, 0.388], ["Zr", 0.0, 0.0, 0.0], ["O", 0.314, 0.2815, -1.145], ["O", 0.7185, 0.0326, -1.145], ["O", 0.9675, 0.6859, -1.145], ["O", 0.0326, 0.314, 1.145], ["O", 0.2815, 0.9675, 1.145], ["O", 0.6859, 0.7185, 1.145], ["H", 0.3609, 0.2168, -1.916], ["H", 0.7832, 0.1441, -1.916], ["H", 0.8559, 0.6391, -1.916], ["H", 0.1441, 0.3609, 1.916], ["H", 0.2168, 0.8559, 1.916], ["H", 0.6391, 0.7832, 1.916]], "relaxed_in": "r²SCAN+rVV10"}, "bulk_crystal": {"cell": {"a": 5.896, "c": 4.684}, "sites": [["Na", "2d", "1/3", "2/3", 0.0389], ["Zr", "1a", 0, 0, 0], ["O", "6g", 0.009, 0.3026, 0.752], ["H", "6g", 0.1111, 0.3522, 0.5773]], "relaxed_in": "r²SCAN+rVV10", "starting_structure": "a calculated one, made by putting other elements into a structure from the Materials Project or the Crystallography Open Database and relaxing it with the learned potential PET-OMat"}}, "ground_state": {"method": "r²SCAN+rVV10", "program": "dft", "energy_above_hull_meV_per_atom": 11, "magnetic_order": "none"}, "notes_on_the_results": {"notes": ["Where the edges lie is less sure than the gap, since other valleys may come close.", "In HSE06, by the DFT code, at the same positions and without spin–orbit coupling, the layer's gap is 5.82 eV, direct or nearly so. The crystal's gap in HSE06 is 6.91 eV.", "The lowest empty level lies so near the vacuum's that it may be a diffuse state, which spreads out from the layer's faces. Its depth, and so the gap and the affinity, can depend much on the functional."]}, "run_times": {"this_property": ["r²SCAN+rVV10 single point, 9 runs (15 atoms): from 6 s to 15 s (both of those: 96 k-points) on 4 vCPUs, summing to 88 s.", "r²SCAN+rVV10 single point, 2 runs (15 atoms, 96 k-points): 4 s each on 16 vCPUs (AMD EPYC).", "r²SCAN+rVV10 relaxation in a fixed cell, 4 runs (15 atoms): from 7 s (16 k-points, cell with vacuum, 8 steps) to 8 s (16 k-points, cell with vacuum, 5 steps) on 16 vCPUs, summing to 29 s.", "r²SCAN+rVV10 single point with band energies (15 atoms, 16 k-points, bands at 20 k-points, cell with vacuum): 4 s on 16 vCPUs (AMD EPYC).", "r²SCAN+rVV10 single point with band energies (15 atoms, 16 k-points, bands at 6 k-points, cell with vacuum): 14 s on 4 vCPUs (Intel Xeon).", "HSE06 single point with band energies, 2 runs (15 atoms, bands at 1 k-point): 6 s (4×4×4 k-mesh) and 8 s (16 k-points, cell with vacuum) on 16 vCPUs (AMD EPYC).", "Together these used 21 vCPU-minutes."]}}